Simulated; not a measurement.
{"formula": "SrScAu2", "space_group": "P4/mmm", "property": "orbital make-up of the electronic states", "method": {"name": "r²SCAN, with Löwdin's projections of the states", "program": "our DFT code", "known_error": "In our tests on 61 crystals, our DFT code and VASP agreed within 0.05 eV on a centre and 1 point on a share nine times in ten, but another choice of orbitals often changes a share by 10 to 60% of itself, and typically moves a centre by 0.1 eV, or by 0.3 for an early metal's d and 0.7 for a metal's p."}, "notes": ["Our DFT code projects the states on free atoms' orbitals, made orthogonal by Löwdin's method, and our own script averages over energy, so counts and shares are approximate.", "A shell's centre is the mean energy of the middle 80% of its filled states, over all its element's atoms, and its marks are the means around their 10% and 90% points. Its count includes its share of the bonds, so a formally empty shell has one too.", "Energies are from the Fermi level, and states are counted down to −12 eV, or −17 for Sc 3d. A shell may have gaps between its marks, so its centre is a mean and needn't be a level. Weight in a distant band can pull a mark far out, and the centre too.", "Densities of states are of both spins, and are converged to about 5%, except beside narrow peaks and in dips. Those at the Fermi level are averaged over about 0.1 eV, so beside a steep edge they take in its tail.", "The rest of the states lies in shells that aren't named, such as most elements' outer s, or in no orbital, as between the atoms. Most metals' empty p shells aren't projected on, so their neighbours' counts and shares take in part of that weight.", "The empty d shell of Sr is projected on for the shares, and not for the counts.", "The d shells of Sr and Sc are wide enough to take in part of the neighbours' states, so their weight in the filled states and at the Fermi level can be too high.", "These states are calculated without spin–orbit coupling, which would split Au 5d."], "values": {"filled_shells": {"Sc 3d": {"electrons_per_atom": 1.9, "centre_eV": -2.37, "lower_mark_eV": -5.7, "upper_mark_eV": -0.2}, "Au 5d": {"electrons_per_atom": 9.7, "centre_eV": -4.95, "lower_mark_eV": -5.8, "upper_mark_eV": -4.0}}, "states_at_the_fermi_level_per_eV_per_atom": 0.8, "mean_states_per_eV_per_atom_in_ranges_from_the_fermi_level": {"−1.5 to 0 eV": 0.45, "−0.3 to 0 eV": 0.67, "0 to 0.3 eV": 0.72, "0 to 1.5 eV": 0.78}, "shares_at_the_fermi_level_percent": {"Sc 3d": 32, "Sr 4d": 27, "Au 5d": 5, "the rest": 35}, "states_at_the_fermi_level_per_eV_per_atom_of_its_element": {"Sr 4d": 0.87, "Sc 3d": 1.02, "Au 5d": 0.086}}, "structure": {"cell": {"a": 3.529, "c": 7.412}, "sites": [["Sr", "1a", 0, 0, 0], ["Sc", "1b", 0, 0, 0.5], ["Au", "2h", 0.5, 0.5, 0.301]], "relaxed_in": "r²SCAN", "starting_structure": "a calculated one from the Alexandria database"}, "ground_state": {"method": "r²SCAN", "program": "our DFT code", "energy_above_hull_meV_per_atom": 63, "magnetic_order": "none"}, "notes_on_the_results": {"notes": ["Within 1.5 eV of the Fermi level the density of states, per eV and atom and averaged over about 0.1 eV, is highest (1.26) at +1.30 eV. Within 1.5 eV of the Fermi level it is lowest (0.16) at the lower end of that range."]}, "run_times": {"this_property": ["Our DFT code, r²SCAN single point with density of states, 2 runs (4 atoms, 500 k-points, 3,249-point k-mesh for the density of states): 24 to 33 s each on 4 vCPUs (Intel Xeon).", "Of these, the runs added for the analysis of the shells (methods run: r²SCAN) used 96 vCPU-seconds.", "Of these, the runs added for the analysis of the Fermi level (methods run: r²SCAN) used 2.2 vCPU-minutes.", "A calculation may also rest on runs that weren't added for it."]}}